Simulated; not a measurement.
{"material": "amorphous SiO₂/largely crystalline HfO₂ with an oxide layer of 75% Sr and 25% Nd", "family": "dipole layers between amorphous silica and largely crystalline hafnia", "design": {"dopant": "Nd", "codopant": "Sr", "share": 75}, "added_cations_1e14_per_cm2": {"Nd": 1.81, "Sr": 5.44}, "method": "Learned potentials made this structure. NEP89 quenched the two films, and PET-MAD relaxed them, and then, with every mass set to 25 u, melted the middle of the stack at 5000 K, held it at 3200 K for 4.5 ps, cooled it to 1400 K in 9 ps and then to 100 K, and relaxed it. r²SCAN in our DFT code at 500 eV (PAW, Γ point, dipole correction) then relaxed it for up to 12 steps, towards 0.12 eV/Å. Atoms tagged 0 stayed where the potentials put them, and those tagged 2 moved as one body. The undoped stacks' and crystalline oxides' values were calculated beforehand in our DFT code, with the same PAW files. A threshold shift is the vacuum step of a blank, which is the same stack with a layer of HfO₂, less this stack's. The learned potential is poor for open 4f shells, so it melted La in place of Nd, and only the DFT relaxation tells the two apart. There Nd is trivalent, with its 4f electrons held in the core, so their levels are left out of the gap.", "check_against_measurements": "This method missed its check: for six elements, differences between mean shifts were 0.32 V off, where 0.25 was allowed and predicting no change gives 0.44. That supports a large change's direction, and not its size. The other quantities are unchecked. No measured shift was compared for Nd. Measured with Sr alone, in other stacks: the most negative of five caps of unknown dose (Kirsch et al., Applied Physics Letters, 2008), whose shifts were 0.25 to 0.6 V in size (Sivasubramani et al., VLSI Symposium 2007).", "limits": "There is no silicon channel, gate metal or fixed charge, and the layer was put at the interface by hand. The potentials have no explicit long-range electrostatics. PET-MAD's energies favour large dipoles more than r²SCAN's do, so it probably exaggerates differences between layers. The slab's free faces can set its gap. The melt's height is fixed by an assumed volume for each oxide, which the added thickness mostly repeats.", "note": "This is one small glass. Its step scatters from glass to glass by 0.6 to 1.2 V, depending on the layer, so only the mean of many is a prediction. A state's shares are as our DFT code divides it among the atoms, and another division would give other shares.", "caution": "Some of these results are doubtful; see the notes after them.", "zero_of_the_shifts": "The blank only adds HfO₂ to HfO₂, which should shift nothing, yet its vacuum step lies 0.26 ± 0.05 V from that of the stack with no layer, for an unknown cause. So the zero of these shifts is unsure by about that much, and those from the blank were mostly more negative than the measured ones.", "threshold_shift_of_all_cells_V": {"mean": -0.955, "standard_error": 0.083, "cells": 128, "mean_from_the_stack_with_no_layer": -0.69}, "r2SCAN": {"vacuum_step_hafnia_less_silica_eV": -0.402, "slab_gap_eV": 4.041, "highest_filled_state_shares": {"O": 0.95, "Si": 0.0, "Hf": 0.05, "Nd": 0.0, "Sr": 0.0}, "lowest_empty_state_shares": {"O": 0.58, "Si": 0.04, "Hf": 0.17, "Nd": 0.09, "Sr": 0.12}, "threshold_shift_V": -1.143, "largest_force_left_eV_per_angstrom": 0.113, "dopants": {"Nd": {"effective_coordination_number": 5.29, "oxygen_bond_angstrom": 2.364, "share_of_its_oxygens_on_Si": 0.64, "share_of_its_oxygens_on_Hf": 0.55}, "Sr": {"effective_coordination_number": 5.54, "oxygen_bond_angstrom": 2.529, "share_of_its_oxygens_on_Si": 0.63, "share_of_its_oxygens_on_Hf": 0.53}}, "Si_O_Si_bridges": 40, "oxygens_on_one_Si": 16, "O_O_bonds": 0}, "structure_from_the_learned_potentials": {"cell_angstrom": [10.5, 10.5, 29.0], "elements": "O Si Si Si O O O Si O O O O O O O Si O O Si Si O O Si O O Si O O Si O Si O Si O Si O O O Si O O O O O Si Si O O O Si O O O O Si O O Si O O O O O Si O Si O Si Si Si O O O O O Hf O Hf O O Hf Hf Hf Hf Hf O O O Hf O O O O Hf O Hf O O O O O O O O O O O O O Hf O Hf Hf O Hf Hf O O O O Hf Hf O O O Hf O O Hf O Hf Hf Hf O O O Hf O O O O Hf O O Nd Nd Sr O O Sr Sr O O Sr O O O Sr O O Sr", "tags": "11101010011010101100010010001110100001111110111101101010100001010011101011112111111121212122222122121222122212212221111121112221112222112212212111111111111111111", "positions_angstrom": [[8.912, 6.203, 15.896], [5.623, 9.793, 9.77], [9.644, 2.968, 16.326], [6.634, 8.382, 7.375], [6.911, 1.493, 12.492], [3.826, 2.789, 8.69], [4.18, 9.43, 9.273], [9.465, 2.589, 8.142], [0.504, 2.255, 7.679], [5.579, 9.301, 11.363], [2.488, 5.866, 12.096], [0.215, 10.23, 7.636], [4.264, 8.836, 16.065], [9.564, 5.928, 5.955], [6.168, 0.836, 9.936], [0.152, 10.073, 6.001], [0.314, 4.368, 12.408], [6.763, 3.329, 10.821], [8.408, 1.641, 5.706], [4.251, 2.934, 7.15], [5.741, 6.997, 7.377], [3.414, 10.112, 13.831], [5.97, 5.375, 7.298], [7.142, 5.053, 6.234], [6.601, 5.958, 11.127], [5.689, 0.572, 5.968], [8.088, 7.968, 6.832], [10.138, 7.206, 8.266], [7.905, 6.558, 11.896], [8.975, 6.663, 10.675], [6.098, 4.712, 10.282], [8.391, 1.663, 7.341], [3.7, 3.222, 10.245], [6.766, 9.087, 8.817], [2.854, 0.858, 6.014], [1.548, 0.157, 5.341], [4.211, 0.313, 5.298], [1.135, 0.867, 9.872], [10.339, 6.832, 9.819], [7.363, 7.926, 12.567], [4.665, 7.425, 12.839], [10.322, 1.747, 12.12], [4.484, 4.65, 10.459], [4.683, 4.481, 6.851], [0.005, 9.004, 11.81], [4.636, 10.028, 14.95], [5.932, 9.524, 14.033], [9.342, 2.128, 9.726], [3.076, 2.492, 6.088], [1.853, 9.615, 13.973], [0.811, 5.547, 10.02], [6.43, 4.784, 8.733], [0.625, 8.041, 10.605], [9.149, 4.119, 7.746], [5.853, 8.511, 12.742], [2.651, 0.53, 7.624], [4.848, 0.888, 15.694], [9.586, 7.378, 6.732], [9.504, 0.503, 5.307], [8.792, 3.213, 5.307], [6.974, 1.133, 5.117], [2.214, 3.477, 10.826], [6.045, 9.573, 6.462], [6.06, 1.832, 11.199], [5.433, 1.809, 7.004], [8.686, 4.574, 6.252], [8.381, 5.567, 13.085], [10.214, 1.086, 10.678], [1.439, 4.842, 11.38], [1.196, 0.878, 8.258], [9.862, 8.256, 13.05], [10.424, 8.464, 5.835], [6.928, 10.433, 18.994], [6.686, 7.603, 18.054], [4.631, 4.924, 19.564], [8.534, 6.488, 17.853], [10.173, 1.316, 22.068], [3.086, 3.354, 19.758], [1.417, 8.936, 17.78], [8.056, 5.092, 19.398], [4.09, 5.524, 13.565], [10.193, 4.358, 19.688], [10.404, 8.55, 19.251], [6.702, 8.651, 19.777], [6.673, 5.095, 23.456], [1.97, 5.012, 19.298], [4.924, 9.047, 23.821], [4.903, 2.442, 20.234], [4.924, 7.679, 22.35], [1.255, 6.138, 16.357], [3.169, 3.845, 21.87], [6.673, 6.563, 22.062], [10.176, 3.844, 21.873], [10.172, 5.094, 23.459], [3.171, 1.316, 22.065], [8.411, 1.291, 18.748], [4.92, 3.798, 23.821], [1.426, 9.044, 23.822], [10.204, 6.278, 18.964], [10.172, 6.564, 22.066], [1.216, 2.748, 20.223], [1.425, 3.797, 23.833], [1.422, 0.987, 23.883], [8.423, 0.99, 23.882], [5.841, 4.648, 13.76], [8.419, 6.242, 23.88], [6.68, 3.843, 21.873], [4.924, 0.988, 23.875], [4.91, 7.773, 20.234], [4.924, 2.429, 22.349], [6.68, 9.092, 21.867], [2.298, 7.754, 16.492], [1.422, 7.679, 22.348], [1.422, 6.24, 23.88], [8.424, 7.681, 22.348], [5.359, 6.996, 16.643], [9.163, 1.469, 16.822], [9.239, 8.334, 17.577], [1.792, 8.111, 14.539], [1.587, 7.682, 20.221], [10.173, 10.341, 23.453], [3.234, 6.578, 19.756], [8.566, 2.655, 20.21], [9.875, 3.688, 17.806], [3.175, 6.564, 22.066], [6.675, 10.344, 23.452], [10.175, 9.093, 21.866], [6.819, 2.593, 18.257], [6.471, 3.906, 19.684], [8.479, 7.94, 20.187], [1.422, 2.432, 22.357], [8.425, 2.433, 22.355], [3.172, 10.34, 23.452], [8.428, 3.798, 23.832], [8.582, 3.539, 15.2], [2.984, 2.471, 17.966], [3.172, 5.093, 23.457], [6.677, 1.315, 22.062], [3.869, 6.184, 15.431], [4.925, 6.241, 23.883], [8.426, 9.047, 23.823], [7.285, 5.246, 15.058], [3.172, 9.092, 21.865], [9.961, 0.035, 19.135], [2.531, 4.304, 16.474], [8.559, 3.101, 12.718], [0.246, 6.129, 14.127], [1.061, 0.16, 14.866], [0.627, 2.927, 15.661], [1.079, 0.79, 17.299], [5.002, 1.091, 17.99], [3.616, 6.961, 17.861], [6.384, 5.235, 16.843], [1.836, 2.14, 13.415], [6.575, 7.177, 15.098], [2.907, 4.065, 14.217], [9.615, 10.096, 10.98], [8.434, 8.778, 15.078], [4.431, 2.186, 11.281], [1.432, 9.665, 12.36], [3.164, 8.169, 10.945]]}, "structure_after_r2SCAN": {"cell_angstrom": [10.5, 10.5, 29.0], "elements": "O Si Si Si O O O Si O O O O O O O Si O O Si Si O O Si O O Si O O Si O Si O Si O Si O O O Si O O O O O Si Si O O O Si O O O O Si O O Si O O O O O Si O Si O Si Si Si O O O O O Hf O Hf O O Hf Hf Hf Hf Hf O O O Hf O O O O Hf O Hf O O O O O O O O O O O O O Hf O Hf Hf O Hf Hf O O O O Hf Hf O O O Hf O O Hf O Hf Hf Hf O O O Hf O O O O Hf O O Nd Nd Sr O O Sr Sr O O Sr O O O Sr O O Sr", "tags": "11101010011010101100010010001110100001111110111101101010100001010011101011112111111121212122222122121222122212212221111121112221112222112212212111111111111111111", "positions_angstrom": [[8.95, 6.408, 15.724], [5.671, 9.909, 9.72], [9.75, 3.156, 16.145], [6.634, 8.382, 7.375], [7.071, 1.548, 12.431], [3.826, 2.789, 8.69], [4.215, 9.613, 9.215], [9.465, 2.589, 8.142], [0.504, 2.255, 7.679], [5.599, 9.43, 11.299], [2.525, 5.954, 11.988], [0.215, 10.23, 7.636], [4.328, 9.008, 15.842], [9.564, 5.928, 5.955], [6.293, 0.927, 9.872], [0.152, 10.073, 6.001], [0.35, 4.419, 12.337], [6.846, 3.42, 10.842], [8.408, 1.641, 5.706], [4.251, 2.934, 7.15], [5.741, 6.997, 7.377], [3.481, 10.234, 13.594], [5.97, 5.375, 7.298], [7.142, 5.053, 6.234], [6.596, 6.068, 11.051], [5.689, 0.572, 5.968], [8.088, 7.968, 6.832], [10.138, 7.206, 8.266], [7.92, 6.643, 11.808], [8.998, 6.689, 10.605], [6.126, 4.763, 10.288], [8.391, 1.663, 7.341], [3.757, 3.221, 10.249], [6.766, 9.087, 8.817], [2.854, 0.858, 6.014], [1.548, 0.157, 5.341], [4.211, 0.313, 5.298], [1.136, 0.896, 9.869], [10.383, 6.84, 9.798], [7.419, 8.044, 12.426], [4.718, 7.539, 12.744], [10.316, 1.789, 12.112], [4.522, 4.656, 10.474], [4.683, 4.481, 6.851], [0.025, 9.058, 11.728], [4.684, 10.198, 14.743], [6.011, 9.676, 13.901], [9.342, 2.168, 9.726], [3.076, 2.492, 6.088], [1.93, 9.726, 13.813], [0.84, 5.546, 9.957], [6.43, 4.784, 8.733], [0.658, 8.066, 10.557], [9.149, 4.119, 7.746], [5.913, 8.618, 12.655], [2.651, 0.53, 7.624], [4.848, 1.089, 15.442], [9.586, 7.378, 6.732], [9.504, 0.503, 5.307], [8.792, 3.213, 5.307], [6.974, 1.133, 5.117], [2.274, 3.492, 10.831], [6.045, 9.573, 6.462], [6.182, 1.886, 11.171], [5.433, 1.809, 7.004], [8.686, 4.574, 6.252], [8.395, 5.646, 12.982], [10.21, 1.126, 10.673], [1.495, 4.886, 11.322], [1.196, 0.878, 8.258], [9.91, 8.312, 12.977], [10.424, 8.464, 5.835], [7.043, 10.708, 18.767], [6.791, 7.902, 17.815], [4.759, 5.198, 19.343], [8.623, 6.722, 17.692], [10.3, 1.614, 21.84], [3.216, 3.624, 19.535], [1.472, 9.15, 17.546], [8.194, 5.346, 19.24], [4.152, 5.637, 13.466], [10.325, 4.61, 19.488], [10.512, 8.786, 19.043], [6.812, 8.934, 19.555], [6.8, 5.393, 23.228], [2.104, 5.27, 19.054], [5.051, 9.345, 23.593], [5.043, 2.721, 19.996], [5.051, 7.977, 22.122], [1.298, 6.332, 16.221], [3.295, 4.142, 21.642], [6.799, 6.86, 21.834], [10.303, 4.142, 21.645], [10.299, 5.391, 23.231], [3.298, 1.613, 21.837], [8.536, 1.537, 18.55], [5.047, 4.095, 23.593], [1.552, 9.341, 23.594], [10.321, 6.528, 18.767], [10.299, 6.861, 21.838], [1.348, 3.014, 19.991], [1.552, 4.094, 23.605], [1.549, 1.284, 23.655], [8.549, 1.288, 23.654], [5.886, 4.745, 13.671], [8.546, 6.539, 23.652], [6.807, 4.14, 21.645], [5.051, 1.286, 23.647], [5.036, 8.042, 20.013], [5.05, 2.727, 22.121], [6.807, 9.39, 21.639], [2.358, 7.93, 16.312], [1.549, 7.976, 22.12], [1.548, 6.538, 23.652], [8.55, 7.978, 22.12], [5.43, 7.198, 16.506], [9.288, 1.66, 16.629], [9.331, 8.558, 17.374], [1.912, 8.207, 14.327], [1.711, 7.956, 19.998], [10.3, 10.638, 23.225], [3.356, 6.839, 19.571], [8.703, 2.911, 19.991], [9.978, 3.922, 17.589], [3.301, 6.862, 21.838], [6.802, 10.641, 23.224], [10.302, 9.39, 21.638], [6.977, 2.868, 18.017], [6.589, 4.176, 19.446], [8.579, 8.202, 19.954], [1.549, 2.729, 22.129], [8.552, 2.731, 22.127], [3.299, 10.638, 23.224], [8.555, 4.096, 23.604], [8.675, 3.713, 15.027], [3.118, 2.743, 17.74], [3.298, 5.39, 23.229], [6.803, 1.612, 21.834], [3.936, 6.266, 15.347], [5.051, 6.538, 23.655], [8.553, 9.344, 23.595], [7.323, 5.399, 14.95], [3.299, 9.39, 21.637], [10.083, 0.278, 18.93], [2.536, 4.482, 16.281], [8.641, 3.224, 12.663], [0.288, 6.225, 14.014], [1.178, 0.258, 14.753], [0.726, 3.111, 15.468], [1.217, 0.998, 17.146], [5.153, 1.4, 17.722], [3.709, 7.283, 17.695], [6.502, 5.466, 16.773], [1.902, 2.244, 13.311], [6.588, 7.304, 14.9], [2.969, 4.178, 14.068], [9.606, 10.129, 10.912], [8.503, 8.919, 14.968], [4.537, 2.193, 11.253], [1.431, 9.781, 12.229], [3.204, 8.333, 10.896]]}, "notes_on_the_results": {"known_limit": "Where our DFT code holds a lanthanide's 4f shell in the core, it uses pslibrary's PAW files with an added f projector. That projector was set by agreement with VASP, so a repeat in VASP isn't wholly independent. "}, "run_times": ["melt and quench of 2 cells with the learned potential PET-MAD, 64 runs (161 atoms): 1,930 to 5,712 s each on 4 vCPUs (AMD EPYC, Intel Xeon).", "r²SCAN relaxation in our DFT code, 128 runs (161 atoms): 146 to 1,354 s each on 16 vCPUs (AMD EPYC, Intel Xeon).", "HSE06 single point in our DFT code, 4 runs (161 atoms): 535 to 1,103 s each on 16 vCPUs (AMD EPYC, Intel Xeon)."]}